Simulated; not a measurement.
{"material": "Ag(001) on Nb₂O₅(110) (B-type pentoxide structure)", "family": "metal films on oxides and halides", "design": {"metal": "Ag(001)", "substrate": "Nb2O5(110)"}, "interface": "Ag(001) on Nb₂O₅(110) (B-type pentoxide structure)", "metal_structure": "fcc", "model": "A clean film on a clean face, at 0 K. It is strained to a common cell with at least six of its atoms to a layer, and never to a smaller one or a multiple of that, even where the two lattices match, so it usually meets the face at many different sites. The work of adhesion is the work to part them, or twice the metal's surface energy if that is less. The contact angle follows from it by the Young–Dupré equation.", "method": "r²SCAN+rVV10 with PAW at 450 eV, in the DFT code. The learned potential PET-MAD searched for the face's reconstruction and the film's placing, and DFT relaxed the lowest that it found, with the ceramic's lower half held and the film's outer layers rigid. There is no dipole correction. Each material's crystal and surface energy, and an insulator's band edges, were calculated once beforehand, and aren't among this design's timed runs.", "check_against_measurements": {"summary": "The work of adhesion was compared with published wetting, mostly read at second hand (Harding 1970, Ogino 1973, Li 1992, Gladkikh 2015, and others). Nearly all is of liquid drops, whose works were divided by 0.78, the median ratio of the liquids' measured tensions to the calculated surface energies. On 46 pairs, changes were 0.73 J/m² off, against 0.84 for predicting none, but changes of substrate alone were no better than predicting none, and Fe, Co and Ni on silica came out about 1 J/m² too low. So the least change is supported only for a change of metal. A single contact angle, fitted to all pairs, does better, at 0.60. Pairs that reacted in the laboratory were left out, though some are allowed here, such as Ti on MgO. The angle was not scored, and the height and the barrier are unchecked. Three pairs that were found later, on Y₂O₃ and BaTiO₃, were missed by 0.4 to 0.6 J/m², and leave those figures nearly as they are. Only 16 of the listed crystals were compared, so the rest are unchecked, as are films of Sb, Bi and compounds.", "properties": {"work of adhesion": {"bar": "missed, with an error in a change of 0.73 J/m² where at most 0.45 was allowed, and 73% of signs right where 80% were needed", "least_change_taken_as_resolved": "0.8 J/m²"}}, "failed": {"a work of adhesion's change between two substrates": "an error in a change of 0.68 J/m², against a bar of 0.45 and 0.60 for predicting no change"}}, "known_limit": "The work to part is the strained film's, while the metal's surface energy is the unstrained one. The contact angle, the cap on the work of adhesion and any interface energy therefore mix the two, and may be biased where the strain changes the film's area by over 5%, as it does in this cell. The size of that bias wasn't calculated.", "warnings": ["There is no Hubbard U, and no spin unless the metal is a magnet, so electrons that pass to the oxide's cations are poorly described."], "work_of_adhesion_J_per_m2": 0.76, "work_to_part_J_per_m2": 0.76, "work_to_part_before_sides_relax_J_per_m2": 0.9, "work_to_part_by_PET_MAD_J_per_m2": 0.48, "given_back_as_sides_relax_J_per_m2": {"film": 0.02, "ceramic": 0.13}, "contact_angle_degrees": 115, "metal_surface_energy_J_per_m2": 1.29, "ceramic_surface_energy_mean_of_both_faces_J_per_m2": 1.24, "first_layer_above_highest_ceramic_atom_angstrom": 2.14, "first_layer_to_nearest_ceramic_atom": {"Ag–O": {"least_angstrom": 2.35, "mean_angstrom": 2.86, "film_atoms": 14, "film_atoms_near_the_least": 7, "near_means_within_angstrom": 0.35}, "Ag–Nb": {"least_angstrom": 2.83, "mean_angstrom": 3.44, "film_atoms": 14, "film_atoms_near_the_least": 5, "near_means_within_angstrom": 0.35}}, "in_the_top_angstrom_of_a_cell_of_the_bare_face": "2 O and 1 Nb", "area_angstrom2": 110.4, "film_principal_strains": [-0.0072, -0.0438], "angle_as_laid_between_film_shortest_in_plane_bond_and_face_shortest_repeat_degrees": 0.0, "k_mesh": [5, 2, 1], "electron_barrier_with_HSE06_edges_eV": 1.11, "ceramic_HSE06_gap_on_its_mesh_eV": 4.18, "barrier_range_over_the_middle_atoms_eV": 0.69, "barrier_definition": "The bulk's HSE06 conduction edge, lined up on the electrostatic potential at the slab's middle atoms, less the slab's r²SCAN+rVV10 Fermi level. The range is the span of those atoms' line-ups. That span is between single sites of a thin, relaxed slab, and isn't the mean's error. In 173 test designs the innermost atoms alone moved the mean by at most about 0.25 eV.", "bulk_HSE06_and_r2SCAN_edges_seconds_on_16_CPUs": 34, "crystals": ["Nb₂O₅ is indexed in C2/c, with a = 12.775 Å, b = 4.868 Å, c = 5.549 Å, β = 105.1°, as DFT relaxed it. It started from the Crystallography Open Database's entry 1528678, which PET-MAD relaxed first."], "structure_relaxed_by_PET_MAD": {"cell_angstrom": [[5.549, 0.0, 0.0], [0.568, 19.892, 0.0], [0.0, 0.0, 27.902]], "elements": ["O", "O", "O", "Nb", "Nb", "Nb", "O", "O", "O", "O", "O", "O", "O", "O", "O", "Nb", "Nb", "Nb", "O", "O", "O", "O", "O", "O", "Nb", "Nb", "Nb", "O", "O", "O", "O", "O", "O", "O", "O", "O", "Nb", "Nb", "Nb", "O", "O", "O", "O", "O", "O", "Nb", "Nb", "Nb", "O", "O", "O", "O", "O", "O", "O", "O", "O", "Nb", "Nb", "Nb", "O", "O", "O", "O", "O", "O", "Nb", "Nb", "Nb", "O", "O", "O", "O", "O", "O", "O", "O", "O", "Nb", "Nb", "Nb", "O", "O", "O", "Ag", "Ag", "Ag", "Ag", "Ag", "Ag", "Ag", "Ag", "Ag", "Ag", "Ag", "Ag", "Ag", "Ag", "Ag", "Ag", "Ag", "Ag", "Ag", "Ag", "Ag", "Ag", "Ag", "Ag", "Ag", "Ag", "Ag", "Ag", "Ag", "Ag", "Ag", "Ag", "Ag", "Ag", "Ag", "Ag", "Ag", "Ag", "Ag", "Ag", "Ag", "Ag", "Ag", "Ag", "Ag", "Ag", "Ag", "Ag", "Ag", "Ag", "Ag", "Ag", "Ag", "Ag", "Ag", "Ag"], "positions_angstrom": [[5.2, 4.59, 5.5], [3.54, 11.22, 5.5], [1.88, 17.851, 5.5], [0.198, 2.82, 6.123], [4.086, 9.451, 6.123], [2.426, 16.082, 6.123], [0.238, 0.98, 5.635], [4.127, 7.611, 5.635], [2.467, 14.241, 5.635], [2.701, 0.565, 6.574], [1.041, 7.196, 6.574], [4.93, 13.827, 6.574], [1.877, 3.055, 6.653], [5.766, 9.686, 6.653], [4.106, 16.317, 6.653], [4.892, 6.073, 6.728], [3.232, 12.704, 6.728], [1.572, 19.334, 6.728], [4.564, 2.692, 7.504], [2.904, 9.323, 7.504], [1.244, 15.953, 7.504], [3.436, 5.454, 7.614], [1.776, 12.084, 7.614], [5.664, 18.715, 7.614], [2.927, 1.779, 7.975], [1.267, 8.409, 7.975], [5.156, 15.04, 7.975], [0.596, 5.135, 8.11], [4.485, 11.765, 8.11], [2.825, 18.396, 8.11], [1.062, 0.92, 8.455], [4.951, 7.551, 8.455], [3.291, 14.182, 8.455], [3.86, 0.566, 9.093], [2.2, 7.197, 9.093], [0.54, 13.828, 9.093], [2.033, 5.09, 9.238], [0.373, 11.721, 9.238], [4.262, 18.351, 9.238], [2.501, 3.235, 9.247], [0.841, 9.866, 9.247], [4.73, 16.496, 9.247], [5.316, 2.886, 10.289], [3.667, 9.527, 10.31], [2.002, 16.155, 10.282], [0.143, 1.1, 10.177], [4.041, 7.728, 10.185], [2.382, 14.362, 10.18], [3.902, 5.548, 10.285], [2.256, 12.175, 10.286], [0.58, 18.812, 10.282], [1.151, 5.227, 10.982], [5.056, 11.866, 10.992], [3.374, 18.488, 10.986], [1.636, 1.031, 11.301], [5.533, 7.665, 11.287], [3.883, 14.306, 11.282], [4.829, 4.434, 11.482], [3.178, 11.064, 11.483], [1.494, 17.68, 11.472], [4.374, 0.707, 11.783], [2.724, 7.349, 11.775], [1.081, 13.975, 11.772], [3.272, 3.473, 12.121], [1.611, 10.139, 12.141], [5.455, 16.744, 12.061], [2.842, 0.124, 12.559], [1.196, 6.768, 12.571], [5.092, 13.402, 12.554], [0.411, 3.148, 12.872], [4.324, 9.799, 12.922], [2.6, 16.383, 12.878], [5.04, 5.632, 12.88], [3.405, 12.268, 12.885], [1.719, 18.862, 12.89], [1.987, 5.304, 13.783], [5.894, 11.982, 13.836], [4.221, 18.548, 13.789], [2.043, 3.398, 13.487], [0.409, 10.058, 13.529], [4.252, 16.653, 13.447], [2.587, 1.48, 13.958], [0.952, 8.141, 13.931], [4.845, 14.786, 13.909], [7.921, 35.184, 16.069], [7.818, 32.301, 15.974], [7.702, 29.479, 16.188], [7.706, 26.632, 16.036], [7.631, 23.815, 16.255], [7.441, 20.994, 16.053], [7.975, 38.017, 16.001], [10.688, 35.199, 16.165], [10.576, 32.294, 16.024], [10.459, 29.472, 16.158], [10.478, 26.644, 16.075], [10.417, 23.828, 16.084], [10.235, 21.009, 16.047], [10.761, 38.037, 16.105], [9.327, 36.605, 18.2], [9.263, 33.733, 18.156], [9.138, 30.939, 18.204], [9.084, 28.049, 18.225], [9.048, 25.248, 18.217], [8.944, 22.365, 18.237], [8.822, 19.549, 18.18], [6.562, 36.611, 18.197], [6.499, 33.74, 18.178], [6.363, 30.933, 18.213], [6.312, 28.051, 18.22], [6.262, 25.249, 18.233], [6.151, 22.369, 18.213], [6.057, 19.558, 18.152], [7.908, 35.175, 20.364], [7.826, 32.333, 20.364], [7.745, 29.491, 20.364], [7.664, 26.649, 20.364], [7.583, 23.808, 20.364], [7.501, 20.966, 20.364], [7.989, 38.016, 20.364], [10.682, 35.175, 20.364], [10.601, 32.333, 20.364], [10.519, 29.491, 20.364], [10.438, 26.649, 20.364], [10.357, 23.808, 20.364], [10.276, 20.966, 20.364], [10.763, 38.016, 20.364], [9.335, 36.596, 22.402], [9.254, 33.754, 22.402], [9.173, 30.912, 22.402], [9.092, 28.07, 22.402], [9.01, 25.228, 22.402], [8.929, 22.387, 22.402], [8.848, 19.545, 22.402], [6.561, 36.596, 22.402], [6.48, 33.754, 22.402], [6.398, 30.912, 22.402], [6.317, 28.07, 22.402], [6.236, 25.228, 22.402], [6.155, 22.387, 22.402], [6.074, 19.545, 22.402]]}, "structure_relaxed_by_DFT": {"cell_angstrom": [[5.549, 0.0, 0.0], [0.568, 19.892, 0.0], [0.0, 0.0, 27.902]], "elements": ["O", "O", "O", "Nb", "Nb", "Nb", "O", "O", "O", "O", "O", "O", "O", "O", "O", "Nb", "Nb", "Nb", "O", "O", "O", "O", "O", "O", "Nb", "Nb", "Nb", "O", "O", "O", "O", "O", "O", "O", "O", "O", "Nb", "Nb", "Nb", "O", "O", "O", "O", "O", "O", "Nb", "Nb", "Nb", "O", "O", "O", "O", "O", "O", "O", "O", "O", "Nb", "Nb", "Nb", "O", "O", "O", "O", "O", "O", "Nb", "Nb", "Nb", "O", "O", "O", "O", "O", "O", "O", "O", "O", "Nb", "Nb", "Nb", "O", "O", "O", "Ag", "Ag", "Ag", "Ag", "Ag", "Ag", "Ag", "Ag", "Ag", "Ag", "Ag", "Ag", "Ag", "Ag", "Ag", "Ag", "Ag", "Ag", "Ag", "Ag", "Ag", "Ag", "Ag", "Ag", "Ag", "Ag", "Ag", "Ag", "Ag", "Ag", "Ag", "Ag", "Ag", "Ag", "Ag", "Ag", "Ag", "Ag", "Ag", "Ag", "Ag", "Ag", "Ag", "Ag", "Ag", "Ag", "Ag", "Ag", "Ag", "Ag", "Ag", "Ag", "Ag", "Ag", "Ag", "Ag"], "positions_angstrom": [[5.2, 4.59, 5.5], [3.54, 11.22, 5.5], [1.88, 17.851, 5.5], [0.198, 2.82, 6.123], [4.086, 9.451, 6.123], [2.426, 16.082, 6.123], [0.238, 0.98, 5.635], [4.127, 7.611, 5.635], [2.467, 14.241, 5.635], [2.701, 0.565, 6.574], [1.041, 7.196, 6.574], [4.93, 13.827, 6.574], [1.877, 3.055, 6.653], [5.766, 9.686, 6.653], [4.106, 16.317, 6.653], [4.892, 6.073, 6.728], [3.232, 12.704, 6.728], [1.572, 19.334, 6.728], [4.564, 2.692, 7.504], [2.904, 9.323, 7.504], [1.244, 15.953, 7.504], [3.436, 5.454, 7.614], [1.776, 12.084, 7.614], [5.664, 18.715, 7.614], [2.927, 1.779, 7.975], [1.267, 8.409, 7.975], [5.156, 15.04, 7.975], [0.596, 5.135, 8.11], [4.485, 11.765, 8.11], [2.825, 18.396, 8.11], [1.062, 0.92, 8.455], [4.951, 7.551, 8.455], [3.291, 14.182, 8.455], [3.86, 0.566, 9.093], [2.2, 7.197, 9.093], [0.54, 13.828, 9.093], [2.033, 5.09, 9.238], [0.373, 11.721, 9.238], [4.262, 18.351, 9.238], [2.501, 3.235, 9.247], [0.841, 9.866, 9.247], [4.73, 16.496, 9.247], [5.336, 2.906, 10.259], [3.687, 9.548, 10.277], [2.021, 16.171, 10.264], [0.143, 1.108, 10.189], [4.04, 7.736, 10.196], [2.384, 14.366, 10.193], [3.894, 5.542, 10.264], [2.246, 12.169, 10.265], [0.573, 18.806, 10.261], [1.154, 5.226, 10.948], [5.057, 11.86, 10.962], [3.376, 18.486, 10.952], [1.631, 1.02, 11.27], [5.532, 7.653, 11.252], [3.878, 14.289, 11.254], [4.819, 4.427, 11.476], [3.161, 11.05, 11.478], [1.484, 17.676, 11.466], [4.376, 0.728, 11.746], [2.731, 7.369, 11.737], [1.081, 13.986, 11.739], [3.295, 3.468, 12.114], [1.624, 10.13, 12.123], [5.477, 16.745, 12.063], [2.864, 0.111, 12.563], [1.222, 6.749, 12.568], [5.114, 13.373, 12.56], [0.396, 3.163, 12.878], [4.284, 9.806, 12.928], [2.58, 16.405, 12.901], [5.039, 5.647, 12.852], [3.398, 12.279, 12.859], [1.715, 18.883, 12.862], [1.991, 5.332, 13.716], [5.887, 11.988, 13.788], [4.216, 18.575, 13.728], [2.036, 3.397, 13.478], [0.385, 10.044, 13.506], [4.242, 16.651, 13.445], [2.563, 1.474, 13.9], [0.916, 8.123, 13.867], [4.816, 14.77, 13.843], [7.915, 35.205, 16.01], [7.811, 32.337, 15.931], [7.697, 29.52, 16.13], [7.678, 26.655, 16.035], [7.581, 23.818, 16.199], [7.447, 20.992, 16.008], [7.985, 38.024, 15.957], [10.682, 35.197, 16.118], [10.569, 32.293, 16.0], [10.463, 29.476, 16.092], [10.448, 26.638, 16.012], [10.356, 23.813, 16.015], [10.242, 21.002, 16.018], [10.769, 38.021, 16.055], [9.322, 36.611, 18.138], [9.244, 33.738, 18.097], [9.135, 30.937, 18.14], [9.076, 28.068, 18.142], [9.015, 25.254, 18.155], [8.928, 22.378, 18.174], [8.826, 19.555, 18.116], [6.562, 36.612, 18.142], [6.484, 33.746, 18.113], [6.361, 30.934, 18.158], [6.3, 28.057, 18.157], [6.22, 25.248, 18.155], [6.135, 22.38, 18.15], [6.062, 19.559, 18.091], [7.895, 35.18, 20.266], [7.814, 32.339, 20.266], [7.733, 29.497, 20.266], [7.652, 26.655, 20.266], [7.57, 23.814, 20.266], [7.489, 20.972, 20.266], [7.976, 38.022, 20.266], [10.67, 35.18, 20.266], [10.588, 32.339, 20.266], [10.507, 29.497, 20.266], [10.426, 26.655, 20.266], [10.345, 23.814, 20.266], [10.264, 20.972, 20.266], [10.751, 38.022, 20.266], [9.323, 36.601, 22.304], [9.242, 33.76, 22.304], [9.161, 30.918, 22.304], [9.079, 28.076, 22.304], [8.998, 25.234, 22.304], [8.917, 22.393, 22.304], [8.836, 19.551, 22.304], [6.549, 36.601, 22.304], [6.468, 33.76, 22.304], [6.386, 30.918, 22.304], [6.305, 28.076, 22.304], [6.224, 25.234, 22.304], [6.143, 22.393, 22.304], [6.062, 19.551, 22.304]]}, "run_times": ["search of a film's placings with PET-MAD (140 atoms): 129 s on 16 vCPUs (AMD EPYC).", "r²SCAN+rVV10 relaxation of a slab, 5 runs (56 to 140 atoms): 133 to 780 s each on 16 vCPUs (AMD EPYC, Intel Xeon).", "r²SCAN+rVV10 levels of a slab (140 atoms): 313 s on 16 vCPUs (Intel Xeon)."]}